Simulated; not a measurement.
{"formula": "Cu2SnO3", "space_group": "Imm2", "property": "surface energy and work function", "of": {"face": "(1 0 0)", "termination": "Cu2SnO3, with Cu2SnO3 at 1.70 Å beneath it as cut"}, "method": {"name": "r²SCAN on a slab", "program": "dft", "known_error": "In our r²SCAN tests, work functions were 0.2 eV too low on average and up to 0.7 (37 faces of 16 crystals), and five elements' mean surface energies within 21% of measurement; compounds' are untested."}, "notes": ["The surface stress is rough: in our test on one face of a metal, it went from 0.8 to 1.9 N/m with the mesh and the thickness.", "The cut breaks 8.7 Cu–Cu (2.82 Å), 8.7 Cu–O (2.03 Å) and 4.4 Sn–O (2.00 Å) bonds per nm², for the two new faces together.", "The slab is bare and stoichiometric. A learned potential (PET-OMat) chose its cut and starting positions, from which r²SCAN relaxed it, with its middle held. A reconstruction may have been missed, and no other thickness was tried.", "The values leave out spin–orbit coupling.", "The remaining notes are on the crystal's structure and ground state.", "r²SCAN puts Cu's and Ag's filled d levels too high, so such a compound's gap is typically 0.8 to 1.5 eV too narrow, and can close."], "caution": "Some of these results are doubtful; see the notes after them.", "structure": {"cell": {"a": 3.398, "b": 11.093, "c": 4.128}, "sites": [["Cu", "4d", 0, 0.2908, 0], ["Sn", "2a", 0, 0, 0.0141], ["O", "2b", 0, 0.5, 0.2587], ["O", "4d", 0, 0.1489, 0.2837]], "relaxed_in": "r²SCAN", "starting_structure": "a guess, made by putting other elements into a known structure and scaling its cell", "slab": {"atoms": 42, "thickness_A": 11.9, "surface_cell": {"a": 4.13, "b": 11.09, "gamma": 90.0}}}, "values": {"surface_energy_J_per_m2": 0.53, "work_function_eV": 4.94, "tensile_surface_stress_averaged_over_directions_N_per_m": 2.4, "outer_atoms_move_out_from_slab_middle_A": {"Cu": -0.3, "Sn": 0.26, "O": {"least": -0.36, "greatest": -0.2}}}, "ground_state": {"method": "r²SCAN", "program": "dft", "energy_above_hull_meV_per_atom": 345, "magnetic_order": "none"}, "notes_on_the_results": {"notes": ["Relaxed in a learned potential, the crystal itself gains a little by distorting, which may have lowered this surface energy by up to 0.03 J/m².", "The remaining notes are on the crystal's structure and ground state.", "The crystal's relaxation moved far from the starting structure.", "Another structure of this formula, one built by analogy in space group P6_322, lies 225 meV per atom below the crystal."]}, "run_times": {"this_property": ["The learned potential PET-OMat, first guess at the structure, which DFT may not use (6 atoms): 13 s on 4 vCPUs (AMD EPYC).", "The learned potential PET-OMat, screening and relaxations of candidate slabs, 4 runs (at most 112 atoms): from 63 s (1 face) to 11 min (14 faces) on 16 vCPUs (AMD EPYC), summing to 23 min.", "r²SCAN relaxation in a fixed cell, 5 runs (cell with vacuum): from 85 s (42 atoms, 36 k-points, 7 steps) to 2.2 min (36 atoms, 44 k-points, 7 steps) on 16 vCPUs (AMD EPYC), summing to 9.2 min.", "r²SCAN single point, 8 runs: from 28 s (6 atoms, 2,583 k-points) to 2.0 min (36 atoms, 80 k-points, cell with vacuum) on 16 vCPUs (AMD EPYC), summing to 9.4 min.", "Together these used 11 vCPU-hours.", "These runs were for 5 cuts of its faces together."]}}